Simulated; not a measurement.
{"formula": "SrTeSe2", "space_group": "Pm", "property": "point defect", "of": {"defect": "As on Se's site", "site": ["Se", "2c", -0.0094, 0.25, 0.6492]}, "method": {"name": "r²SCAN+rVV10 supercell at one k-point, searched from several starting structures in PBEsol, corrected for its size, and set against HSE06's band edges", "program": "VASP 6.6.1, with our DFT code for the band edges and the permittivity, and pydefect 0.10.1 for the correction", "known_error": "Twenty-four acceptors' levels were 0.26 eV from measured ones on average, and mostly too deep; formation energies were 0.5 eV off for Schottky and Frenkel pairs, nearly all in halides, and a like calculation of neutral oxygen vacancies was 0.8 eV off."}, "notes": ["The remaining notes are on the crystal's structure and ground state.", "Without spin–orbit coupling, a narrow gap in r²SCAN+rVV10 of a compound of Sb, Te, Hg or Tl can be too wide as well as too narrow.", "With spin–orbit coupling a gap in r²SCAN+rVV10 is usually too narrow, so it needn't be nearer the real one than the gap without."], "caution": "Some of these results are doubtful; see the notes after them.", "structure": {"cell": {"a": 4.434, "b": 7.746, "c": 7.077, "beta": 92.34}, "sites": [["Sr", "1a", 0, 0, 0], ["Sr", "1b", 0.0126, 0.5, 0.3013], ["Te", "1a", 0.2559, 0, 0.4734], ["Te", "1b", 0.3258, 0.5, 0.8731], ["Se", "2c", -0.0094, 0.25, 0.6492], ["Se", "2c", 0.5133, 0.2546, 0.1405]], "relaxed_in": "r²SCAN+rVV10", "starting_structure": "a calculated one from the Alexandria database"}, "values": {"host_band_gap_eV": 0.94, "stable_charges": [0, -1], "transition_levels": [{"charges": "0/-1", "above_valence_band_eV": 0.07, "below_conduction_band_eV": 0.87, "kind": "probably a shallow acceptor"}], "formation_energy_with_fermi_level_at_valence_band_top_eV": {"0": 1.38, "-1": 1.45}, "formation_energy_with_fermi_level_in_mid_gap_eV": 0.98, "growth_for_these_energies": {"favours_the_defect": "most", "chemical_potentials_from_elements_at_0_K_eV": {"As": -0.2, "Se": -0.09}, "in_equilibrium_with": ["the phases into which the crystal would decompose, in its place", "elemental Te", "solid SrSe from the Materials Project", "solid SrTeSe₃ (structure by analogy)", "solid SrAsSe₃ (structure by analogy)"]}, "unpaired_electrons": {"0": 1, "-1": 0}}, "ground_state": {"method": "r²SCAN+rVV10", "program": "our DFT code", "energy_above_hull_meV_per_atom": 56, "magnetic_order": "none"}, "notes_on_the_results": {"notes": ["Charges from +1 to −1 were calculated, in a supercell of 48 atoms whose images lie 11.5 Å apart. There, at one mean-value k-point, away from Γ, VASP relaxed ten defect structures with PBEsol, and then, with r²SCAN+rVV10, the best at each charge that the defect held. A relaxation stops, often at its first step in the second functional, once it is predicted to gain under 4 meV more in the first or 8 meV in the second, and that gain is counted. One that runs out of steps may have up to 50 meV left. The size correction (after Kumagai and Oba) uses a static permittivity of 9 to 41 by axis. Of two sites it is on the one that is lowest at a charge of −1, by 0.74 eV in PBEsol. Its other charges were started only there, and on another site its levels may differ.", "Aligned by the mean electrostatic potential, HSE06's valence-band top lies 0.21 eV below r²SCAN+rVV10's, and its conduction-band bottom 0.14 eV above r²SCAN+rVV10's, whose gap is 0.59 eV with the supercell's settings. These values leave out spin–orbit coupling, which narrows the ground state's gap by 0.12 eV. Unless it is said below, a deep level stays put while those edges move, so its depth changes by that edge's shift.", "At a charge of 0 the hole has a wide orbital made of the band's own states, so that hole's energy is counted from the valence-band top, and moves with it from r²SCAN to HSE06.", "At a charge of −1, it has 2 Te at 2.63 Å and 2 Sr at 3.18 Å, where Se had 2 Te at 2.61 to 2.88 Å and 2 Sr at 3.14 Å, and lies 0.3 Å off the site. At a charge of 0, with one unpaired electron and 38% of the atoms' spin on two Te, one As and one Se, it has 2 Te at 2.61 to 2.66 Å and 2 Sr at 3.21 Å, where Se had 2 Te at 2.61 to 2.88 Å and 2 Sr at 3.14 Å.", "These energies put the crystal 56 meV per atom above its competing phases of other formulas, so it is taken as level with them, which narrows the chemical potentials' range or fixes them.", "With the Fermi level at the valence-band top, the formation energy is 1.39 eV at a charge of +1. By these runs that charge is never stable, and in a larger cell the defect may not keep it.", "No growth is in equilibrium with so unstable a crystal. Its own atoms' chemical potentials are on average 0.06 eV higher than those that are used, and one element's may be many times that, which would shift the formation energies, but not the levels.", "The level (0/−1) is probably shallow, since nearly all of its depth is the correction for the cell's size. Only the nearest neighbours are listed, so longer bonds may be left out."]}, "run_times": {"this_property": ["Our DFT code, r²SCAN single point, 2 runs (8 atoms): 14 s (45 k-points) and 21 s (168 k-points) on 4 vCPUs (AMD EPYC).", "Our DFT code, r²SCAN single point with band energies (8 atoms, 90 k-points, bands at 176 k-points): 17 s on 16 vCPUs (AMD EPYC).", "Our DFT code, r²SCAN single point with band energies, 2 runs (8 atoms, 90 k-points): 19 s (bands at 20 k-points) and 25 s (bands at 30 k-points) on 4 vCPUs (AMD EPYC).", "Our DFT code, HSE06 single point with band energies (8 atoms, 72 k-points, bands at 4 k-points): 2.3 min on 16 vCPUs (AMD EPYC).", "Our DFT code, r²SCAN single point with band energies (8 atoms, 84 k-points, bands at 4 k-points): 17 s on 4 vCPUs (Intel Xeon).", "Our DFT code, r²SCAN DFPT Γ-point phonons, permittivity and Born charges with their ground state (8 atoms, 90 k-points, 420-point k-mesh for the density and further k-points of its own for the field's response): 90 s on 16 vCPUs (AMD EPYC).", "pydefect, finite-size charge corrections, 10 runs: 2 to 3 s each on 4 vCPUs, summing to 21 s.", "Its runs, timed or not, include those on the perfect crystal, and any on an element, but not those behind its hull of competing phases."]}}